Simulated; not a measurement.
{"formula": "YMgIn2", "space_group": "P4/mmm", "property": "orbital make-up of the electronic states", "method": {"name": "r²SCAN, with Löwdin's projections of the states", "program": "our DFT code", "known_error": "In our tests on 61 crystals, our DFT code and VASP agreed within 0.05 eV on a centre and 1 point on a share nine times in ten, but another choice of orbitals often changes a share by 10 to 60% of itself, and typically moves a centre by 0.1 eV, or by 0.3 for an early metal's d and 0.7 for a metal's p."}, "notes": ["Our DFT code projects the states on free atoms' orbitals, made orthogonal by Löwdin's method, and our own script averages over energy, so counts and shares are approximate.", "A shell's centre is the mean energy of the middle 80% of its filled states, over all its element's atoms, and its marks are the means around their 10% and 90% points. Its count includes its share of the bonds, so a formally empty shell has one too.", "Energies are from the Fermi level, and states are counted down to −17 eV. A shell may have gaps between its marks, so its centre is a mean and needn't be a level. Weight in a distant band can pull a mark far out, and the centre too.", "Densities of states are of both spins, and are converged to about 5%, except beside narrow peaks and in dips. Those at the Fermi level are averaged over about 0.1 eV, so beside a steep edge they take in its tail.", "The rest of the states lies in shells that aren't named, such as most elements' outer s, or in no orbital, as between the atoms. Most metals' empty p shells aren't projected on, so their neighbours' counts and shares take in part of that weight.", "The d shell of Y is wide enough to take in part of the neighbours' states, so its weight in the filled states and at the Fermi level can be too high.", "These states are calculated without spin–orbit coupling, which would split In 5p."], "structure": {"cell": {"a": 4.622, "c": 4.486}, "sites": [["Y", "1a", 0, 0, 0], ["Mg", "1c", 0.5, 0.5, 0], ["In", "2e", 0, 0.5, 0.5]], "relaxed_in": "r²SCAN", "starting_structure": "a calculated one from the Alexandria database"}, "values": {"filled_shells": {"Y 4d": {"electrons_per_atom": 2.5, "centre_eV": -1.81, "lower_mark_eV": -5.3, "upper_mark_eV": -0.4}, "In 5s": {"electrons_per_atom": 1.2, "centre_eV": -5.63, "lower_mark_eV": -7.8, "upper_mark_eV": -2.5}, "In 5p": {"electrons_per_atom": 2.4, "centre_eV": -2.46, "lower_mark_eV": -6.1, "upper_mark_eV": -0.7}}, "states_at_the_fermi_level_per_eV_per_atom": 0.29, "mean_states_per_eV_per_atom_in_ranges_from_the_fermi_level": {"−1.5 to 0 eV": 0.55, "−0.3 to 0 eV": 0.31, "0 to 0.3 eV": 0.29, "0 to 1.5 eV": 0.38}, "shares_at_the_fermi_level_percent": {"Y 4d": 48, "In 5p": 37, "In 5s": 5, "the rest": 10}, "states_at_the_fermi_level_per_eV_per_atom_of_its_element": {"Y 4d": 0.56, "In 5s": 0.028, "In 5p": 0.21}}, "ground_state": {"method": "r²SCAN", "program": "our DFT code", "energy_above_hull_meV_per_atom": 0, "magnetic_order": "none"}, "notes_on_the_results": {"notes": ["Within 1.5 eV of the Fermi level the density of states, per eV and atom and averaged over about 0.1 eV, is highest (0.69) at −1.30 eV. It stays above half of that from −2.58 to −0.28 eV, which reaches beyond those 1.5 eV. Within 1.5 eV of the Fermi level it is lowest (0.28) at +0.05 eV."]}, "run_times": {"this_property": ["Our DFT code, r²SCAN single point with density of states (4 atoms, 8×8×8 k-mesh, 2,940-point k-mesh for the density of states): 20 s on 4 vCPUs (AMD EPYC)."]}}